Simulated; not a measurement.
{"formula": "Cu2In", "space_group": "P6_3/mmc", "property": "phonon spectrum", "method": {"name": "harmonic phonons by finite displacements in r²SCAN", "program": "Our DFT code for the forces and phonopy 4.13 for the interpolation, with our own scripts for the force constants and sums", "known_error": "In our tests of r²SCAN, 11 of 136 crystals with a measured structure had an imaginary mode, and in 7 crystals whose lowest mode was at 20i to 73i cm⁻¹, VASP's lay within 9 cm⁻¹ of it."}, "notes": ["The force constants are from frozen waves at 8 distinct wavevectors, on a superlattice that is at least 10 Å across.", "The electrons are smeared by 0.15 eV, which weakens any anomaly that comes from the Fermi surface.", "The zone's boundary is listed only where a wave doubles the cell.", "In a metal an imaginary mode can depend on the functional: in our test on a compound without moments, one of about 70i cm⁻¹ in r²SCAN was a real 75 in PBEsol.", "The k-points can move a metal's low modes far: in our tests a denser mesh raised one by half in one metal, and made a large imaginary one real in another.", "The dispersion's lines are in the reciprocal axes of the conventional cell, and run from Γ up to the wave that doubles the primitive cell. A point with * is interpolated, which is least sure for the lowest branches, and can make a real mode imaginary.", "A negative frequency is an imaginary one.", "The remaining notes are on the crystal's structure and ground state.", "A real form can lie above another if it is made at high pressure or temperature. DFT can also misrank two forms, as r²SCAN puts rutile above anatase, and hcp Co above bcc."], "caution": "Some of these results are doubtful; see the notes after them.", "values": {"has_imaginary_modes": true, "most_imaginary_frequency_cm-1": -44, "most_imaginary_at": "Γ", "highest_frequency_cm-1": 223, "optical_frequencies_at_gamma_cm-1": [-44, 24, 24, 80, 80, 95, 114, 114, 156, 171, 201, 201, 203, 211, 211], "frequencies_at_zone_boundary_cm-1": {"M": [-40, -36, 32, 33, 89, 90, 102, 102, 105, 122, 130, 158, 182, 185, 193, 195, 205, 221], "L": [-28, -28, 94, 94, 96, 96, 108, 108, 130, 130, 131, 131, 143, 143, 190, 190, 214, 214], "A": [23, 23, 23, 23, 99, 99, 99, 99, 114, 114, 128, 128, 146, 146, 206, 206, 206, 206]}, "dispersion_cm-1": {"(ζ, 0, 0)": {"ζ = 0": [-44, 0, 0, 0, 24, 24, 80, 80, 95, 114, 114, 156, 171, 201, 201, 203, 211, 211], "ζ = 1/8*": [-43, -25, 17, 35, 36, 56, 82, 84, 94, 111, 113, 157, 172, 198, 201, 203, 209, 212], "ζ = 1/4": [-41, -35, 28, 41, 72, 85, 91, 93, 95, 106, 113, 157, 175, 192, 201, 202, 205, 216], "ζ = 3/8*": [-39, -38, 32, 37, 88, 90, 94, 102, 103, 118, 121, 157, 180, 187, 198, 198, 204, 219], "ζ = 1/2": [-40, -36, 32, 33, 89, 90, 102, 102, 105, 122, 130, 158, 182, 185, 193, 195, 205, 221]}, "(ζ, ζ, 0)": {"ζ = 0": [-44, 0, 0, 0, 24, 24, 80, 80, 95, 114, 114, 156, 171, 201, 201, 203, 211, 211], "ζ = 1/6*": [-40, -26, 28, 31, 79, 85, 92, 96, 100, 111, 113, 157, 177, 186, 200, 202, 205, 218], "ζ = 1/4": [-36, -34, 22, 40, 87, 88, 90, 99, 104, 132, 139, 155, 171, 183, 189, 195, 211, 222], "ζ = 1/3*": [-38, -23, -23, 42, 88, 93, 93, 96, 96, 151, 151, 154, 167, 167, 189, 189, 214, 223], "ζ = 1/2": [-40, -36, 32, 33, 89, 90, 102, 102, 105, 122, 130, 158, 182, 185, 193, 195, 205, 221]}, "(0, 0, ζ)": {"ζ = 0": [-44, 0, 0, 0, 24, 24, 80, 80, 95, 114, 114, 156, 171, 201, 201, 203, 211, 211], "ζ = 1/8*": [-27, 8, 8, 24, 24, 39, 82, 82, 97, 113, 113, 154, 167, 199, 201, 201, 210, 210], "ζ = 1/4*": [14, 14, 25, 25, 53, 76, 87, 87, 105, 110, 110, 147, 158, 188, 202, 202, 209, 209], "ζ = 3/8*": [20, 20, 24, 24, 88, 93, 93, 105, 106, 106, 120, 137, 142, 170, 204, 204, 208, 208], "ζ = 1/2": [23, 23, 23, 23, 99, 99, 99, 99, 114, 114, 128, 128, 146, 146, 206, 206, 206, 206]}}, "density_of_states": {"bin_width_cm-1": 20, "percent_of_modes": [2, 7, 3, 4, 19, 14, 8, 8, 6, 11, 12, 1], "percent_imaginary": 6.8}, "mean_frequency_cm-1": null, "zero_point_energy_meV_per_atom": null, "vibrational_entropy_J_per_K_mol_atoms": null, "isochoric_heat_capacity_J_per_K_mol_atoms": null}, "structure": {"cell": {"a": 4.405, "c": 5.31}, "sites": [["Cu", "2a", 0, 0, 0], ["Cu", "2c", "1/3", "2/3", 0.25], ["In", "2d", "1/3", "2/3", 0.75]], "relaxed_in": "r²SCAN", "starting_structure": "a calculated one from the Materials Project"}, "ground_state": {"method": "r²SCAN", "program": "our DFT code", "energy_above_hull_meV_per_atom": 105, "magnetic_order": "none"}, "notes_on_the_results": {"notes": ["The imaginary modes weren't calculated again with more k-points, although too few can make one where the bands are steep.", "There are imaginary modes at 5 of the 8 wavevectors that were calculated. The lowest calculated mode is 44i cm⁻¹ at Γ. It has 54% of its kinetic energy on In and 46% on Cu, and moves the atoms mostly along c. Cu moves furthest. So the crystal, as calculated, would distort at 0 K, unless zero-point motion prevents it. Heat can make such a structure stable, which harmonic phonons can't show.", "The sums over the modes don't count as values, since they need every mode to be real. With every imaginary mode, which is 6.8% of all, taken as a real one of the same size, the sums over the zone give a mean frequency of 121 cm⁻¹, a zero-point energy of 22.6 meV per atom, and at 298 K an entropy of 43.3 and a heat capacity of 24.1 J/(K·mol of atoms).", "The remaining notes are on the crystal's structure and ground state.", "Another structure of this formula, one from Alexandria in space group Fd-3m, lies 102 meV per atom below the crystal."]}, "run_times": {"this_property": ["Our DFT code, r²SCAN single point (6 atoms, 1,440 k-points): 13 s on 4 vCPUs (AMD EPYC).", "Our DFT code, r²SCAN single point, 8 runs: from 21 s to 63 s (both of those: 6 atoms, 1,440 k-points) on 16 vCPUs, summing to 4.5 min.", "Our DFT code, r²SCAN single point, 19 runs: from 34 s (12 atoms, 720 k-points) to 3.6 min (24 atoms, 360 k-points) on 16 vCPUs, summing to 31 min.", "phonopy, phonon spectrum and thermal properties from given force constants (6 atoms): 2 s on 4 vCPUs (Intel Xeon).", "phonopy, phonon density of states from given force constants (6 atoms): 2 s on 4 vCPUs (Intel Xeon).", "phonopy, phonon dispersion from given force constants (6 atoms): 2 s on 4 vCPUs (Intel Xeon).", "Together these used 9.5 vCPU-hours."]}}